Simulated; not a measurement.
{"step": "AlH2* + NiCl2* → AlH2Cl* + NiCl*", "face": "NiAl(110)", "about": "Part of a network of reactions for the thermal atomic layer deposition of NiAl on itself. The slab was cut from the crystal at rev-vdW-DF2's lattice (a = 2.881 Å), and is 6.2 Å thick, with its lowest 50% of atoms held and Al and Ni outermost. In rev-vdW-DF2 it had the lowest surface energy of 8 endings of 5 low-index faces that aren't polar, each in its smallest cell, at chemical potentials midway between those of the film's equilibria with its two neighbouring solids. In rev-vdW-DF2's tests of this slab with Cl, CO and an adatom, a finer k-mesh than the energies' moved an energy of adsorption by up to 0.02 eV (1.2%), a wider cell (where the site was the same) by 0.01 eV (1.1%), and more held layers by 0.04 eV (2.9%), where the percentages are of those energies' mean size.", "method": "Plane-wave PAW DFT in our DFT code. rev-vdW-DF2 made the structures and vibrations, from starts that learned potentials proposed, and r²SCAN+rVV10, optB88-vdW and RPBE are single points on those structures. optB88-vdW is close kin to rev-vdW-DF2, so their agreement shows little, and RPBE has no dispersion, so it binds large fragments too weakly. A star marks what is adsorbed. Each fragment is alone in its cell on a clean face, where a film that grows is crowded and rough. Energies are electronic, with no zero-point energy unless they say so. The slab is Al32Ni32, with its lowest 32 atoms held, in a cell of 0.94 nm² by 22.5 Å, with a dipole correction. Its k-mesh is 2×2 shifted for structures and 3×3 for energies, which are extrapolated from a Gaussian smearing of 0.2 eV. Each energy had a search for lower electronic states. rev-vdW-DF2's also tested for a magnet, and the other methods have spin only where it found one. Wavenumbers are with the slab held still, so by the reduced mass the stretch of a bond to one of its atoms is too low, by up to about half where that atom is much the lighter. Reactants and products are each at their lowest found, and apart, from runs that aren't among those timed here. For a metal complex that any cycle doses, a whole silane, H2, O2, O3 and N2O, that is only among the forms in which it lands from the gas. Atoms count as bonded within 1.22 times the sum of their covalent radii plus 0.1 Å, and hollows of different stacking aren't told apart.", "search": "The learned potential PET-MAD began 18 scans and 40 guesses with the bonds half made, and refined the lowest, which it also tried at 24 other places. Another learned potential climbed from 32 copies of the lowest tops. DFT tried 1 of the lowest paths, and a lower one may exist. Moves between sites and conformers are taken to be faster than the step. One calculator jumped between all these structures, which is the likely cause of any warning on its trajectory's energy.", "known_errors": ["Against 15 barriers of small molecules on Ru, Rh, Ir and NiAl, derived from measurements (three are those of functionals that match molecular beams, one of them RPBE), the mean absolute error was 0.41 eV (46% of the mean size) in rev-vdW-DF2, 0.50 (55%) in r²SCAN+rVV10, 0.35 (39%) in optB88-vdW and 0.16 (18%) in RPBE. On average rev-vdW-DF2 put the 7 from the gas 0.56 eV (77%) too low, the 5 splittings on the surface 0.29 eV (31%) too low and the 3 recombinations 0.28 eV (22%) too high. In rev-vdW-DF2, 29 differences between them of over 0.2 eV (0.87 on average) were 58% off, and 86% had the right sign. So rev-vdW-DF2 missed our pass mark (0.2 eV and 25%, with differences under 50% off and 85% right in sign). RPBE met it. Trends between faces are barely tested. No measured case had a halogen, a precursor or a large ligand, or was on Mo or a silicide.", "In all 26 whole reactions that were checked against tabulated enthalpies (of metal halides, carbonyls and RuO₄), all four methods put the way from the gaseous precursor to the film too far uphill, by a mean 1.6 to 1.9 eV a molecule (47% to 57% of the mean size). Their spread doesn't show this error, and how it's shared among the steps is unknown.", "A random 162 steps were searched again on PET-MAD alone, about three times as hard and from another seed. In rev-vdW-DF2 its top was over 0.1 eV lower (about 14% of a typical barrier) in 24, and that much higher in 11. Only 10 of the lower ones were converged saddles that lead to the products, and those were at most 0.5 eV lower.", "As a test of the program alone, VASP made r²SCAN+rVV10 single points on the same structures for 1099 steps of smaller fragments without spin. Its barriers differed from our DFT code's by a mean 0.004 eV (0.6% of their mean size), and by at most 0.03."], "outcome": "The top is a saddle that was converged on DFT's forces, with a negative curvature along its mode. DFT relaxations from its two sides gave the structures before and after it. Those could stop at 0.05 eV/Å, so either may be a shelf and no true minimum. It's the highest point of a path of several stages, not all of which DFT followed.", "top_above_the_reactants_eV": {"rev-vdW-DF2": 0.13, "r²SCAN+rVV10": 0.16, "optB88-vdW": 0.15, "RPBE": 0.21, "range": "0.08 eV, 49% of their mean size (0.03 eV without RPBE)"}, "reaction_energy_eV": {"rev-vdW-DF2": -0.34, "r²SCAN+rVV10": -0.36, "optB88-vdW": -0.37, "RPBE": -0.43, "range": "0.09 eV, 24% of their mean size (0.03 eV without RPBE)", "signs": "agree"}, "rates": {"about": "By transition-state theory, at kT/h over the highest in free energy of the top and the two sides, with no tunnelling, diffusion or count of equivalent paths. Where two fragments meet, a constant is per site, and is to be multiplied by both coverages. The adsorbate's atoms vibrate harmonically on a rigid slab, with imaginary modes and those under 50 cm⁻¹ raised to that, which understates the entropy of what is loosely bound.", "°C": [200, 300, 400], "forward": {"rev-vdW-DF2_zero_point_change_to_the_top_eV": -0.01, "rev-vdW-DF2_prefactor_over_the_top_at_300_°C_per_s": "2.9e+12", "log10_rate_constant_per_s": {"rev-vdW-DF2": [11.1, 11.4, 11.5], "r²SCAN+rVV10": [10.8, 11.1, 11.3], "optB88-vdW": [10.9, 11.2, 11.4], "RPBE": [10.3, 10.7, 10.9], "range": [0.8, 0.7, 0.6], "range_without_RPBE": [0.3, 0.3, 0.2]}}, "backward": {"rev-vdW-DF2_zero_point_change_to_the_top_eV": -0.04, "rev-vdW-DF2_prefactor_over_the_top_at_300_°C_per_s": "5.0e+12", "log10_rate_constant_per_s": {"rev-vdW-DF2": [8.1, 9.0, 9.6], "r²SCAN+rVV10": [7.5, 8.5, 9.2], "optB88-vdW": [7.5, 8.5, 9.2], "RPBE": [6.2, 7.4, 8.2], "range": [1.9, 1.6, 1.4], "range_without_RPBE": [0.6, 0.5, 0.4]}}}, "in_rev-vdW-DF2": {"apart": {"AlH2*": "Al to 2 Al and 2 Ni; H to 1 Ni", "NiCl2*": "Ni to 2 Al and 2 Ni; Cl to 1 Al (×2)", "AlH2Cl*": "Al to 2 Al and 2 Ni; H to 1 Ni; H to 1 Al", "NiCl*": "Ni to 2 Al and 2 Ni; Cl to 1 Al"}, "along_the_path": {"before": {"eV_against_the_top_on_the_structures_mesh": -0.12, "parting_Ni4–Cl6_Å": 2.17, "forming_Al1–Cl6_Å": 3.47, "bonded": "Al to 2 Al and 2 Ni; H to 1 Ni; Ni to 2 Al and 1 Ni; Cl to 1 Ni; Cl to 1 Al"}, "top": {"eV_against_the_top_on_the_structures_mesh": 0.0, "parting_Ni4–Cl6_Å": 2.17, "forming_Al1–Cl6_Å": 2.48, "bonded": "Al to 1 Al and 2 Ni; H to 1 Ni; Ni to 1 Al and 2 Ni; Cl to 1 Ni; Cl to 1 Al"}, "after": {"eV_against_the_top_on_the_structures_mesh": -0.62, "parting_Ni4–Cl6_Å": 2.28, "forming_Al1–Cl6_Å": 2.29, "bonded": "Al to 2 Al and 2 Ni; H to 1 Ni; Ni to 2 Al and 2 Ni; Cl to 1 Al"}}, "at_the_top": {"bonds_to_the_slab_Å": {"Al1–Ni(s)": [2.41, 2.71], "Al1–Al(s)": [2.65], "H3–Ni(s)": [1.55], "Ni4–Al(s)": [2.34], "Ni4–Ni(s)": [2.57, 2.71], "Cl5–Ni(s)": [2.39], "Cl6–Al(s)": [2.81]}, "own_bonds_Å": {"Al1–H2": 1.58, "Al1–H3": 1.91, "Al1–Ni4": 2.66, "Ni4–Cl5": 2.16, "Al1–Cl6": 2.48, "Ni4–Cl6": 2.17}, "bader_charge_e": -0.67, "bader_charges_e": {"Al1": 1.75, "H2": -0.68, "H3": -0.44, "Ni4": -0.1, "Cl5": -0.54, "Cl6": -0.68}, "work_function_eV": {"clean": 4.89, "with_it": 5.12}, "d_band_centre_of_the_bonded_atoms_when_clean_eV": -1.53, "largest_move_of_a_slab_atom_Å": 0.18, "wavenumbers_cm-1": "26i 32 60 73 107 140 153 158 188 264 266 339 408 430 511 701 1608 1897", "structure_Å": "Al1 0.00 0.00 1.96; H2 0.80 0.05 3.32; H3 -0.04 -1.82 1.39; Ni4 -2.15 1.57 1.86; Cl5 -2.13 3.68 2.33; Cl6 -2.32 -0.43 2.70; Al(s) -1.09 1.14 -0.18; Ni(s) -0.16 -1.29 -0.07; Ni(s) 1.38 1.07 -0.12; Ni(s) -1.93 3.49 -0.04; Ni(s) -3.63 1.08 -0.18; Al(s) -2.75 -1.26 0.06"}}, "run_times": ["a search for a fragment's poses with the learned potential PET-MAD (67 atoms): 120 s on 16 vCPUs (AMD EPYC).", "a search for a step's saddles with the learned potential PET-MAD (70 atoms): 1,072 s on 16 vCPUs (AMD EPYC).", "rev-vdW-DF2 search for a saddle and its ends in our DFT code, with the learned potential PET-MAD choosing the steps (70 atoms): 602 s on 16 vCPUs (AMD EPYC).", "rev-vdW-DF2 relaxation of a slab in our DFT code (64 atoms): 23 s on 16 vCPUs (AMD EPYC).", "rev-vdW-DF2 single point on a slab in our DFT code, with a search for lower electronic states, 3 runs (64 to 70 atoms): 11 to 255 s each on 16 vCPUs (AMD EPYC).", "r²SCAN+rVV10 single point on a slab in our DFT code, with a search for lower electronic states, 2 runs (64 to 70 atoms): 71 to 115 s each on 16 vCPUs (AMD EPYC).", "optB88-vdW single point on a slab in our DFT code, with a search for lower electronic states, 2 runs (64 to 70 atoms): 18 to 47 s each on 16 vCPUs (AMD EPYC).", "RPBE single point on a slab in our DFT code, with a search for lower electronic states, 2 runs (64 to 70 atoms): 17 to 25 s each on 16 vCPUs (AMD EPYC).", "searches for saddles and their ends with a learned potential, and not DFT (70 atoms): 11 s on one shared H100.", "rev-vdW-DF2 force constants of an adsorbate by finite differences in our DFT code (70 atoms): 529 s on 16 vCPUs (AMD EPYC)."]}